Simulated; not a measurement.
{"formula": "Ga2Se3", "space_group": "Cc", "property": "relaxed structure and ground state", "method": {"name": "rVV10", "program": "VASP 6.6.1", "in_general": "The crystal is relaxed with density functional theory in VASP, a plane-wave PAW code, using rVV10, a nonlocal van der Waals functional, with spin. DFT starts from a learned potential's guess (PET-MAD or PET-OMat) where that lies near the starting structure, and from the starting structure too where the guess goes far. A few collinear magnetic orders are tried wherever a moment survives, and the relaxation keeps the starting symmetry unless such an order lowers it. All this is at 0 K, for perfectly ordered crystals, without zero-point energy, spin–orbit coupling or a Hubbard U. VASP gives the energies, forces and stresses, and our own optimiser moves the atoms and the cell, with the stress corrected for the finite cutoff."}, "values": {"volume_Å3_per_atom": 25.92, "density_g_per_cm3": 4.82, "formation_energy_eV_per_atom": -0.55, "band_gap_eV": 0.71, "least_direct_gap_eV": 0.71, "magnetic_order": "none"}, "structure": {"cell": {"a": 6.796, "b": 11.868, "c": 6.795, "beta": 108.94}, "sites": [["Ga", "4a", 0, 0.0851, 0], ["Ga", "4a", 0.0293, 0.2529, 0.5035], ["Se", "4a", 0.1286, 0.4194, 0.3585], ["Se", "4a", 0.1392, 0.2635, 0.8927], ["Se", "4a", 0.172, 0.0787, 0.3884]], "relaxed_in": "rVV10", "starting_structure": "a measured one from the Crystallography Open Database", "before_relaxation": {"space_group": "Cc", "cell": {"a": 6.66, "b": 11.65, "c": 6.66, "beta": 108.12}, "sites": [["Ga", "4a", 0, 0.0798, 0], ["Ga", "4a", 0.0301, 0.2568, 0.5033], ["Se", "4a", 0.1312, 0.4207, 0.3632], ["Se", "4a", 0.1411, 0.2572, 0.8927], ["Se", "4a", 0.1678, 0.0818, 0.3884]]}}, "measured": ["Measured at an unlisted temperature: a = 6.660 Å, b = 11.650 Å, c = 6.660 Å and β = 108.12° (Acta Crystallographica C 39, 968, 1983; COD 2020137). The relaxed volume is 5.5% larger. In the measured cell, the relaxed fractional coordinates put every atom within 0.08 Å of its measured place."], "notes_on_the_results": {"notes": ["Relaxed Ga₂Se₃: space group Cc, 10 atoms in the primitive cell, 25.92 Å³ per atom, 4.82 g/cm³", "Neighbours: Ga1 has 4 Se (1 at 2.39, 1 at 2.51 and 2 at 2.52 Å) [GaSe₄ tetrahedron, angles 101 to 119°]. Ga2 has 4 Se (1 at 2.40, 2 at 2.51 and 1 at 2.52 Å) [GaSe₄ tetrahedron, angles 104 to 111°]. Se1 has 2 Ga at 2.39 and 2.40 Å (103° apart). Se2 has 3 Ga (1 at 2.51 and 2 at 2.52 Å). Se3 has 3 Ga (2 at 2.51 and 1 at 2.52 Å). The shortest Ga–Ga distance is 3.74 Å.", "Formation energy: −0.550 eV per atom, from α-Ga (space group Cmce) and trigonal Se (space group P3_121).", "Magnetism: no moments survive from a start with parallel spins.", "Band gap (rVV10): 0.71 eV, direct, at Γ."]}, "run_times": {"this_calculation": ["VASP, rVV10 single point, 2 runs (10 atoms): 63 s (3×3×3 k-mesh, spin-polarised, light settings) and 83 s (100 k-points) on 16 vCPUs.", "The learned potential PET-OMat, finite-difference Hessian to precondition DFT's relaxation (10 atoms): 7 s on 4 vCPUs (AMD EPYC).", "VASP, rVV10 relaxation (10 atoms, 36 k-points, 3 steps): 2.4 min on 16 vCPUs (AMD EPYC).", "VASP, rVV10 single point with band energies (10 atoms, 100 k-points, bands at 155 k-points): 3.2 min on 16 vCPUs (AMD EPYC).", "Together these used 2.1 vCPU-hours."]}}